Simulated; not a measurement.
{"formula": "Rb6AuH3Cl2", "space_group": "C2/m", "property": "orbital make-up of the electronic states", "method": {"name": "r²SCAN+rVV10, with Löwdin's projections of the states", "program": "our DFT code", "known_error": "In our tests on 61 crystals, our DFT code and VASP agreed within 0.05 eV on a centre and 1 point on a share nine times in ten, but another choice of orbitals often changes a share by 10 to 60% of itself, and typically moves a centre by 0.1 eV, or by 0.3 for an early metal's d and 0.7 for a metal's p."}, "notes": ["Our DFT code projects the states on free atoms' orbitals, made orthogonal by Löwdin's method, and our own script averages over energy, so counts and shares are approximate.", "A shell's centre is the mean energy of the middle 80% of its filled states, over all its element's atoms, and its marks are the means around their 10% and 90% points. Its count includes its share of the bonds, so a formally empty shell has one too.", "Energies are from the valence-band top, and states are counted down to −12 eV, or −17 for Rb 4p and Cl 3p. A shell may have gaps between its marks, so its centre is a mean and needn't be a level. Weight in a distant band can pull a mark far out, and the centre too.", "The shares of the highest filled and the lowest empty state are means over any states that are degenerate with them. Those within 0.3 eV can differ, since a flatter band nearby can outweigh that state.", "These states are calculated without spin–orbit coupling, which would split Au 5d and Rb 4p.", "The remaining notes are on the crystal's structure and ground state.", "In our tests on compounds of Rh, Ir, Pd, Pt or Au with oxygen or a halogen, the gap in r²SCAN+rVV10 was typically 30 to 50% narrower than HSE06's, which may itself be too wide."], "caution": "Some of these results are doubtful; see the notes after them.", "structure": {"cell": {"a": 19.554, "b": 4.433, "c": 9.015, "beta": 103.79}, "sites": [["Rb", "4i", 0.1625, 0, 0.5957], ["Rb", "4i", 0.1751, 0, 0.0744], ["Rb", "4i", 0.495, 0, 0.2754], ["Au", "2a", 0, 0, 0], ["H", "2c", 0, 0, 0.5], ["H", "4i", 0.3327, 0, 0.1691], ["Cl", "4i", 0.3335, 0, 0.6653]], "relaxed_in": "r²SCAN+rVV10", "starting_structure": "a calculated one from the Alexandria database"}, "values": {"filled_shells": {"Rb 4p": {"electrons_per_atom": 6.0, "centre_eV": -10.27, "lower_mark_eV": -10.5, "upper_mark_eV": -10.2}, "Au 5d": {"electrons_per_atom": 10.0, "centre_eV": -1.65, "lower_mark_eV": -1.7, "upper_mark_eV": -1.6}, "H 1s": {"electrons_per_atom": 1.6, "centre_eV": -0.2, "lower_mark_eV": -0.5, "upper_mark_eV": -0.1}, "Cl 3p": {"electrons_per_atom": 5.8, "centre_eV": -2.39, "lower_mark_eV": -2.6, "upper_mark_eV": -2.2}}, "shares_within_0.3_eV_of_the_valence_band_top_percent": {"H 1s": 78, "Cl 3p": 1, "the rest": 20}, "shares_within_0.3_eV_of_the_conduction_band_bottom_percent": {"H 1s": 2, "Cl 3p": 1, "the rest": 97}, "shares_of_the_highest_filled_state_percent": {"H 1s": 71, "Au 5d": 1, "the rest": 28}, "shares_of_the_lowest_empty_state_percent": {"H 1s": 2, "Cl 3p": 1, "the rest": 97}}, "ground_state": {"method": "r²SCAN+rVV10", "program": "our DFT code", "energy_above_hull_meV_per_atom": 37, "magnetic_order": "none"}, "notes_on_the_results": {"notes": ["The highest energy at which Rb 4p holds most of the states is −10.10 eV, and the next band begins 7.45 eV above that.", "The rest of the states lies in shells that aren't named, such as most elements' outer s, or in no orbital, as between the atoms. At the conduction-band bottom it is so large that the named shells are a poor description. Most metals' empty p shells aren't projected on, so their neighbours' counts and shares take in part of that weight."]}, "run_times": {"this_property": ["Our DFT code, r²SCAN+rVV10 single point with density of states (12 atoms, 108 k-points, 1,183-point k-mesh for the density of states): 30 s on 16 vCPUs (AMD EPYC)."]}}